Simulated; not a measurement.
{"formula": "SrF4", "space_group": "C2/m", "property": "lattice thermal conductivity", "of": {"temperature_K": 300}, "method": {"name": "harmonic phonons by finite displacements in r²SCAN", "program": "Our DFT code for the forces and phonopy 4.13 for the interpolation, with our own scripts for the force constants and sums", "known_error": "In our tests of r²SCAN, 11 of 136 crystals with a measured structure had an imaginary mode, and in 7 crystals whose lowest mode was at 20i to 73i cm⁻¹, VASP's lay within 9 cm⁻¹ of it."}, "notes": ["Wavevectors q are in the reciprocal axes of the conventional cell.", "The remaining notes are on the crystal's structure and ground state.", "The gap of a halide in r²SCAN is typically 25 to 35% too narrow, by our tests."], "structure": {"cell": {"a": 7.038, "b": 4.04, "c": 5.412, "beta": 116.79}, "sites": [["Sr", "2a", 0, 0, 0], ["F", "4i", 0.2731, 0, 0.8331], ["F", "4i", 0.4336, 0, 0.5798]], "relaxed_in": "r²SCAN", "starting_structure": "a calculated one from the Open Quantum Materials Database"}, "values": {"conductivity_W_per_m_K": null}, "ground_state": {"method": "r²SCAN", "program": "our DFT code", "energy_above_hull_meV_per_atom": 78, "magnetic_order": "none"}, "notes_on_the_results": {"notes": ["No conductivity was calculated, since the Boltzmann equation needs every phonon to be real.", "There are imaginary modes at 2 of the 18 wavevectors that were calculated. The lowest calculated mode is 20i cm⁻¹ at q = (0, 1/3, 1/2). It has 62% of its kinetic energy on Sr and 38% on F. Sr moves furthest. So the crystal would probably distort at 0 K, unless zero-point motion prevents it. Heat can make such a structure stable, which harmonic phonons can't show. The interpolation between the waves goes down to 42i cm⁻¹, which may be its own error.", "The remaining notes are on the crystal's structure and ground state.", "The crystal's relaxation began in space group P-1 with 10 atoms in the primitive cell, and ended within 0.03 Å of the higher symmetry of space group C2/m."]}, "run_times": {"this_property": ["Our DFT code, r²SCAN single point, 53 runs: from 10 s (5 atoms, 384 k-points) to 31 s (10 atoms, 192 k-points) on 4 vCPUs (AMD EPYC), summing to 16 min.", "Our DFT code, r²SCAN single point, 82 runs: from 8 s (20 atoms, 96 k-points) to 41 s (40 atoms, 48 k-points) on 16 vCPUs (AMD EPYC), summing to 20 min.", "Our DFT code, r²SCAN DFPT permittivity and Born charges with their ground state (5 atoms, 240 k-points, further k-points of its own for the field's response): 8 s on 16 vCPUs (AMD EPYC).", "phonopy, phonon spectrum and thermal properties from given force constants (5 atoms): 4 s on 4 vCPUs (AMD EPYC).", "phonopy, phonon density of states from given force constants (5 atoms): 3 s on 4 vCPUs (AMD EPYC).", "Together these used 6.3 vCPU-hours."]}}